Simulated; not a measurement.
{"formula": "C12H14N2O3S", "space_group": "P-1", "property": "relaxed structure and formation energy", "method": {"name": "r²SCAN+rVV10", "program": "dft", "known_error": "On molecular and organic crystals with hydrogen in our tests, none with a Hubbard U, it put 14 formation energies 0.1 eV per atom below their measured enthalpies, and made volumes 5% too small, on average. Its competing phases and elements may have used any of our builds. Put on one zero, their energies agreed within 0.13 meV per atom in nine of ten, but about one magnetic run in fifty ended in another state."}, "notes": ["The hull is built from a list of measured and predicted phases of these elements, in the same method. Most of those were relaxed by a learned potential and then loosely by DFT, which in a few left the potential's cell as it was.", "The formation energy leaves out zero-point energy, which matters with so much hydrogen, and in our tests those of compounds rich in N–H bonds lay 0.06 to 0.19 eV per atom below their measured enthalpies.", "The cohesive energy is relative to free atoms, and not to free molecules.", "An organic compound can lie far above the hull and still keep, since its bonds change only over high barriers.", "The groups are judged by their atoms' distances, and leave out bonds to metals.", "A label such as C1 counts that element's sites, in the structure's order.", "The formation energy is relative to graphite, H₂ molecules, O₂ molecules, N₂ molecules and orthorhombic S₈.", "Our list of phases has no other structure of this formula, so none was compared.", "In a crystal of molecules, the gap in r²SCAN+rVV10 was typically 35 to 45% narrower than by G₀W₀ in our tests."], "structure": {"cell": {"a": 8.128, "b": 8.399, "c": 8.774, "alpha": 81.65, "beta": 84.99, "gamma": 81.73}, "sites": [["C", "2i", 0.0142, 0.1886, 0.0675], ["C", "2i", 0.0373, 0.7954, 0.448], ["C", "2i", 0.1379, 0.2927, 0.1024], ["C", "2i", 0.1885, 0.8527, 0.4892], ["C", "2i", 0.2074, 0.6959, 0.4187], ["C", "2i", 0.2429, 0.4643, 0.6529], ["C", "2i", 0.2581, 0.5324, 0.4998], ["C", "2i", 0.2733, 0.6899, 0.257], ["C", "2i", 0.3098, 0.3024, 0.6922], ["C", "2i", 0.3404, 0.4394, 0.3891], ["C", "2i", 0.3882, 0.2106, 0.5799], ["C", "2i", 0.405, 0.2778, 0.4253], ["H", "2i", 0.0221, 0.1443, 0.6545], ["H", "2i", 0.0111, 0.0801, 0.1521], ["H", "2i", 0.0441, 0.2615, 0.4627], ["H", "2i", 0.0404, 0.1523, 0.9525], ["H", "2i", 0.1082, 0.3322, 0.2158], ["H", "2i", 0.1416, 0.4004, 0.0166], ["H", "2i", 0.1843, 0.5357, 0.7412], ["H", "2i", 0.2159, 0.8387, 0.6095], ["H", "2i", 0.2341, 0.9543, 0.4153], ["H", "2i", 0.2616, 0.2221, 0.1019], ["H", "2i", 0.3021, 0.2461, 0.8112], ["H", "2i", 0.4101, 0.5008, 0.1494], ["H", "2i", 0.4374, 0.0849, 0.6148], ["H", "2i", 0.4677, 0.2087, 0.3369], ["O", "2i", 0.1507, 0.7148, 0.9264], ["O", "2i", 0.2999, 0.9541, 0.8853], ["O", "2i", 0.4438, 0.6762, 0.9483], ["N", "2i", 0.2564, 0.8179, 0.1507], ["N", "2i", 0.3454, 0.5371, 0.2456], ["S", "2i", 0.3015, 0.7961, 0.9732]], "relaxed_in": "r²SCAN+rVV10", "before_relaxation": {"source": "a measured one from the Crystallography Open Database", "space_group": "P-1", "cell": {"a": 8.351, "b": 8.649, "c": 9.001, "alpha": 79.31, "beta": 84.56, "gamma": 79.15}, "sites": [["C", "2i", 0.0189, 0.1956, 0.0656], ["C", "2i", 0.0377, 0.7925, 0.4315], ["C", "2i", 0.1356, 0.2808, 0.1109], ["C", "2i", 0.1837, 0.8477, 0.465], ["C", "2i", 0.2067, 0.6929, 0.4033], ["C", "2i", 0.2521, 0.4646, 0.6412], ["C", "2i", 0.2626, 0.5316, 0.4886], ["C", "2i", 0.2685, 0.6848, 0.2447], ["C", "2i", 0.3196, 0.305, 0.6836], ["C", "2i", 0.343, 0.4388, 0.3847], ["C", "2i", 0.395, 0.2138, 0.5777], ["C", "2i", 0.4091, 0.2797, 0.4254], ["H", "2i", 0.02, 0.1495, 0.6562], ["H", "2i", 0.0239, 0.0919, 0.1301], ["H", "2i", 0.0315, 0.249, 0.4835], ["H", "2i", 0.0463, 0.1789, 0.9619], ["H", "2i", 0.1166, 0.2854, 0.2169], ["H", "2i", 0.1226, 0.3873, 0.0538], ["H", "2i", 0.2011, 0.5254, 0.713], ["H", "2i", 0.2037, 0.8406, 0.5707], ["H", "2i", 0.2152, 0.9401, 0.3982], ["H", "2i", 0.2446, 0.2258, 0.0918], ["H", "2i", 0.3139, 0.2584, 0.7854], ["H", "2i", 0.3877, 0.4955, 0.1557], ["H", "2i", 0.4371, 0.1064, 0.609], ["H", "2i", 0.461, 0.2191, 0.3538], ["O", "2i", 0.1459, 0.7122, 0.9222], ["O", "2i", 0.2811, 0.9443, 0.8742], ["O", "2i", 0.4309, 0.6726, 0.9421], ["N", "2i", 0.245, 0.811, 0.1362], ["N", "2i", 0.3437, 0.535, 0.24], ["S", "2i", 0.2888, 0.7902, 0.9635]]}}, "values": {"formation_energy_eV_per_atom": -0.204, "energy_above_hull_meV_per_atom": 225, "cohesive_energy_eV_per_atom": 4.78, "band_gap_eV": 3.43, "gap_is_direct": true, "least_direct_gap_eV": 3.43, "density_g_per_cm3": 1.51, "volume_Å3_per_atom": 9.14, "magnetic_order": "none", "covalent_groups_of_non_metals_per_formula_unit": {"C12H14N2O3S": 1}, "dimensions_of_bonding": 0, "is_polar": false, "nearest_neighbours_Å": {"H–N": 1.02, "C–H": 1.08, "C–N": 1.32, "C–C": 1.38, "O–S": 1.43, "C–O": 1.46}, "neighbours": {"C1": "2 H at 1.09 Å (109° apart), 1 O at 1.46 Å and 1 C at 1.50 Å (O–C–C 107°)", "C2 and C4": "2 H at 1.08 Å (115 to 116° apart) and 2 C at 1.47 to 1.53 Å (C–C–C 61 to 62°)", "C3": "3 H at 1.09 Å and 1 C at 1.50 Å", "C5": "4 C at 1.47 to 1.53 Å", "C6, C9, C11 and C12": "1 H at 1.08 Å and 2 C at 1.38 to 1.40 Å (C–C–C 117 to 121°)", "C7": "3 C (1 at 1.38, 1 at 1.40 and 1 at 1.47 Å)", "C8": "2 N at 1.32 and 1.35 Å and 1 C at 1.48 Å", "C10": "2 C at 1.38 and 1.40 Å and 1 N at 1.40 Å", "H1, H2, H3, H4, H5, H6, H7, H8, H9, H10, H11, H13 and H14": "1 C at 1.08 to 1.09 Å", "H12": "1 N at 1.02 Å, facing 1 O at 2.01 Å (N–H···O 148°)", "O1": "1 C at 1.46 Å and 1 S at 1.60 Å (C–O–S 117°)", "O2 and O3": "1 S at 1.43 to 1.44 Å", "N1": "1 C at 1.32 Å and 1 S at 1.60 Å (C–N–S 119°)", "N2": "1 H at 1.02 Å and 2 C at 1.35 and 1.40 Å (C–N–C 111°)", "S": "3 O (1 at 1.43, 1 at 1.44 and 1 at 1.60 Å) and 1 N at 1.60 Å"}, "lowest_mixture_of_other_formulas": [{"formula": "C", "share_of_atoms": 0.375}, {"formula": "(NH4)2S", "space_group": "Fm-3m", "share_of_atoms": 0.344, "formation_energy_eV_per_atom": -0.377, "structure_is_from": "OQMD"}, {"formula": "H2O", "space_group": "R-3", "share_of_atoms": 0.281, "formation_energy_eV_per_atom": -1.067, "structure_is_from": "the Materials Project"}], "energy_above_that_mixture_meV_per_atom": 225}, "measured": ["Measured at an unlisted temperature: a = 8.351 Å, b = 8.649 Å, c = 9.001 Å, α = 79.31°, β = 84.56° and γ = 79.15° (Shen et al., Organic & biomolecular chemistry, 2016; COD 7154822). The relaxed volume is 6.6% smaller. In the measured cell, the relaxed fractional coordinates put every atom but H within 0.24 Å of its measured place, and every H within 0.40 Å. A measured place of H is often rough, above all where it was found with X-rays, which hardly see H and put it too near the atom that it is bonded to."], "notes_on_the_results": {"notes": ["DFT reaches this structure both by itself and after a learned potential has taken the relaxation's first steps. No distortion of lower symmetry was looked for, except any that an order of spins or orbitals brings, so the crystal may be unstable against one.", "Its volume ends 7% smaller than in the measured structure from which it began. The calculation leaves out thermal and zero-point expansion.", "The strongest bonds, judged by their lengths, form separate C₁₂H₁₄O₃N₂S groups, and the shortest contact between those is H–O at 2.01 Å. Between atoms other than H it is O–N at 2.92 Å.", "No moments survive from a start with parallel spins.", "The band gap is direct, at a point near k = (0.2, −0.38, 0.15). Here k is in the reciprocal axes of the conventional cell."]}, "run_times": {"relaxation_and_ground_state": ["The learned potential PET-MAD, first guess at the structure, which DFT may not use (64 atoms): 37 s on 4 vCPUs (Intel Xeon).", "r²SCAN+rVV10 single point, 2 runs (64 atoms, 3×3×3 k-mesh, spin-polarised): 18 to 23 s each on 16 vCPUs (AMD EPYC).", "r²SCAN+rVV10 relaxation, 4 runs (64 atoms): from 12 s (3×3×3 k-mesh, 2 steps) to 51 s (3×3×3 k-mesh, 17 steps) on 16 vCPUs, summing to 2.4 min.", "r²SCAN+rVV10 single point with band energies, 3 runs (64 atoms, 3×3×3 k-mesh): from 14 s (bands at 30 k-points) to 27 s (bands at 79 k-points) on 16 vCPUs (AMD EPYC), summing to 63 s.", "Together these used 69 vCPU-minutes."]}}